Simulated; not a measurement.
{"formula": "Cu6GaSn", "space_group": "Pmm2", "property": "plasma frequency and Fermi velocity", "method": {"name": "r²SCAN", "program": "The DFT code and BoltzTraP2 26.3.1", "known_error": "In our tests on 28 metals, its plasma frequencies missed the measured ones by 13% in the median and were mostly too high, most of all in the magnets Fe and FeSn, at 1.7 and 2.6 times the measured."}, "notes": ["BoltzTraP2 interpolated the bands from 784 irreducible k-points. The sums over the Fermi surface are at 300 K, without spin–orbit coupling. The plasma frequency is Drude's, unscreened. All electrons are taken to have one mean free path λ, which isn't calculated. Correlations that make electrons heavier are left out.", "The remaining notes are on the crystal's structure and ground state.", "r²SCAN puts grey tin, the reference for Sn, about 0.1 eV per atom too far below white tin, the metal (against the real difference in Mehl et al., arXiv:2010.07168). So a metal's formation energy can be about 0.1 eV too high for each Sn atom, as our fit to measured intermetallics also finds, with a wide scatter. That changes its energy above the hull only where elemental Sn is a competing phase."], "structure": {"cell": {"a": 4.242, "b": 5.394, "c": 4.577}, "sites": [["Cu", "1a", 0, 0, 0], ["Cu", "1d", 0.5, 0.5, 0.3617], ["Cu", "2g", 0, 0.2641, 0.5349], ["Cu", "2h", 0.5, 0.2641, 0.8619], ["Ga", "1b", 0, 0.5, 1.0286], ["Sn", "1c", 0.5, 0, 0.3663]], "relaxed_in": "r²SCAN", "starting_structure": "a guess, made by putting other elements into a known structure and scaling its cell"}, "values": {"plasma_frequency_eV": 7.73, "rms_fermi_velocity_1e5_m_per_s": 10.3, "resistivity_times_mean_free_path_1e-16_ohm_m2": 8.75, "lowest_plasma_frequency_eV": 7.35, "highest_plasma_frequency_eV": 8.29, "resistivity_times_mean_free_path_along_best_axis_1e-16_ohm_m2": 7.9, "resistivity_times_mean_free_path_along_worst_axis_1e-16_ohm_m2": 9.43}, "ground_state": {"method": "r²SCAN", "program": "dft", "energy_above_hull_meV_per_atom": 32, "magnetic_order": "none"}, "notes_on_the_results": {"notes": ["The plasma frequency is 8.29 eV along a, 7.52 along b and 7.35 along c, with a root mean square of 7.73. On their own k-mesh, these sums have 0.28 states per eV and atom at the Fermi level.", "The resistivity times λ is 7.90 × 10⁻¹⁶ Ω m² along a, 9.06 along b and 9.43 along c, with a harmonic mean of 8.75."]}, "run_times": {"this_property": ["r²SCAN single point with band energies (8 atoms, 420 k-points, bands at 128 k-points): 32 s on 4 vCPUs (AMD EPYC).", "r²SCAN single point with band energies, 4 runs (8 atoms, 420 k-points): from 10 s (bands at 320 k-points) to 18 s (bands at 784 k-points) on 16 vCPUs (AMD EPYC), summing to 53 s.", "BoltzTraP2, band interpolation and Boltzmann transport, 3 runs (8 atoms, 5 bands): from 11 s (128 irreducible k-points) to 13 s (784 irreducible k-points) on 4 vCPUs (Intel Xeon), summing to 36 s.", "Together these used 19 vCPU-minutes."]}}